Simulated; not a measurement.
{"property": "how strain changes a hop's barrier", "host": "zinc-blende BAs", "formula": "BAs", "defect": "an interstitial Zn", "symbol": "Zn_i", "method": "Plane-wave PAW DFT, in a supercell of 256 sites with one k-point away from Γ, Gaussian smearing of 0.01 eV and no symmetry, at 0 K and without vibrations, dispersion or spin–orbit coupling. The starts are the lowest form and the highest saddle of the lowest path for long-range travel that a search with elastic bands had found in r²SCAN, without strain and with an older build. r²SCAN relaxed the atoms to 0.005 eV/Å without strain, and to 0.01 at each strain of the series. The saddle, to twice those forces, came from a minimum-mode search that tested its curvature and order once but not its ends, and was mostly followed by relaxations across that mode and our own Newton steps along it. HSE06 and PBEsol each moved the atoms again, without strain. Each method has its own lattice and elastic constants, and its cutoff's middle is 450 eV in r²SCAN, 390 eV in HSE06 and 390 eV in PBEsol. Each relaxed cell was searched for lower electronic states. A strained one starts from the unstrained structure and magnetic order, so another form may come lower under strain. Dipoles come from the stress less the perfect supercell's, averaged over the defect's own symmetry. Charged formation energies have Kumagai and Oba's correction, with r²SCAN's static permittivity and its slope in the strain. Their dipoles take the band edge's own slope, in place of the program's estimated offset. A barrier is a plain difference of energies.", "known_error": "This kind missed its check against measurements. The main methods missed five measured migration volumes, all small, by 93% of their mean size on average. Only one was in a host with a gap, germanium, where r²SCAN has the right sign but over twice the size. No saddle's anisotropy was checked. A migration volume can depend on the supercell's size, mostly in oxides and Ge. In r²SCAN a larger supercell changed 13 of 77 migration volumes by over 10% and 0.5 Å³, with a median of 19% among those. Ten of them were among the 32 in oxides, and two among the five in Ge.", "definitions": "Strain and stress are positive in tension. The conventional cell's a lies along x and its b in the plane of x and y, and tensors are listed as xx, yy, zz, yz, xz and xy. The elastic dipole is minus the formation energy's slope in the strain, with the atoms' chemical potentials fixed. The relaxation volume is that energy's slope in the pressure, where 1 Å³ is 6.24 meV/GPa. It's the crystal's change of volume at a fixed number of sites. An atom's listed neighbours are only its nearest, and may leave out bonds that are over about a tenth longer. A charged defect's values depend on where its electrons go, and have the Fermi level tied to the valence band's top unless they name the conduction band. Where a strain splits either edge, dipoles and slopes take its mean. The barrier is the saddle's energy over the lowest form's, which needn't lie beside it, and leaves out the defect's formation. The migration dipole is the saddle's less the mean over the lowest form's orientations, and a positive migration volume means that pressure raises the barrier. Under biaxial strain the crystal is a film on the named plane with a free face, and under uniaxial stress a bar along the named direction with free sides, both by linear elasticity. Slopes are for the printed orientation under each equivalent plane or direction. The series takes at each sign the one that lowers the energy most, as if the defect could turn, and does so for the form and the saddle separately, so it gives the easiest copy of this hop, which needn't be enough for long-range travel. The barrier's slopes hold only while a strain splits the lowest form's orientations by less than kT.", "notes": ["This charge needn't be the stable one at a given Fermi level."], "host_crystal": {"space_group": "F-43m", "a_b_c_Å": {"r²SCAN": [4.785, 4.785, 4.785], "HSE06": [4.771, 4.771, 4.771], "PBEsol": [4.768, 4.768, 4.768]}, "volume_per_atom_Å3": {"r²SCAN": 13.69, "HSE06": 13.58, "PBEsol": 13.55}, "bulk_modulus_GPa": {"r²SCAN": 140, "HSE06": 146, "PBEsol": 140}, "elastic_constants_in_r²SCAN_GPa": {"C11": 289, "C12": 66, "C44": 157}, "band_gap_eV": {"r²SCAN": 1.38, "HSE06": 1.82, "PBEsol": 1.08}, "gap_under_pressure_meV_per_GPa": {"r²SCAN": -7.0, "HSE06": -6.7, "PBEsol": -7.1}}, "lowest_form": {"charge": 2, "net_spin_μB": 0, "structure_in_r²SCAN": {"point_group_within_0.04_Å": "-43m", "in_words": "One Zn lies between the sites, with 4 B at 2.15 Å and 6 As at 2.52 Å.", "nearest_atoms_Å": ["Zn 0.00 0.00 0.00", "B 1.24 1.24 1.24", "B 1.24 -1.24 -1.24", "B -1.24 1.24 -1.24", "B -1.24 -1.24 1.24", "As 0.00 0.00 2.52", "As 0.00 0.00 -2.52", "As 0.00 -2.52 0.00", "As 2.52 0.00 0.00", "As -2.52 0.00 0.00", "As 0.00 2.52 0.00"]}, "Bader_charges_and_volumes_in_r²SCAN": "Zn +0.83 e and 9.0 Å³; the perfect host's As -0.21 e and 18.7 Å³; the perfect host's B +0.21 e and 8.7 Å³", "elastic_dipole_eV": {"r²SCAN": [14.4, 14.4, 14.4, 0.0, 0.0, 0.0], "HSE06": [14.8, 14.8, 14.8, 0.0, 0.0, 0.0], "PBEsol": [14.2, 14.2, 14.2, 0.0, 0.0, 0.0]}, "relaxation_volume_Å3": {"r²SCAN": 16.4, "HSE06": 16.3, "PBEsol": 16.1}, "relaxation_volume_with_the_Fermi_level_at_the_conduction_band_Å3": {"r²SCAN": 14.2, "HSE06": 14.2, "PBEsol": 13.9}}, "saddle": {"charge": 2, "net_spin_μB": 0, "structure_in_r²SCAN": {"point_group_within_0.04_Å": "3m", "in_words": "One Zn lies between the sites, with 3 B at 2.21 Å, 3 As at 2.23 Å and 1 As at 2.63 Å.", "nearest_atoms_Å": ["Zn 0.00 0.00 0.00", "B 2.15 0.35 0.35", "B -0.35 0.35 -2.15", "B -0.35 -2.15 0.35", "As -1.76 -0.97 -0.97", "As 0.97 1.76 -0.97", "As 0.97 -0.97 1.76", "As -1.52 1.52 1.52"]}, "Bader_charges_and_volumes_in_r²SCAN": "Zn +0.74 e and 9.7 Å³", "elastic_dipole_eV": {"r²SCAN": [16.9, 16.9, 16.9, -2.7, 2.7, 2.7], "HSE06": [17.3, 17.3, 17.3, -2.9, 2.9, 2.9], "PBEsol": [16.4, 16.4, 16.4, -2.6, 2.6, 2.6]}, "relaxation_volume_Å3": {"r²SCAN": 19.3, "HSE06": 19.1, "PBEsol": 18.7}, "relaxation_volume_with_the_Fermi_level_at_the_conduction_band_Å3": {"r²SCAN": 17.0, "HSE06": 16.9, "PBEsol": 16.4}}, "hop": {"largest_moves_between_its_ends": "Zn by (-1.2, 1.2, 1.2) Å", "barrier_eV": {"r²SCAN": 1.44, "HSE06": 1.54, "PBEsol": 1.43}, "migration_dipole_eV": {"r²SCAN": [2.5, 2.5, 2.5, -2.7, 2.7, 2.7], "HSE06": [2.5, 2.5, 2.5, -2.9, 2.9, 2.9], "PBEsol": [2.2, 2.2, 2.2, -2.6, 2.6, 2.6]}, "migration_volume_Å3": {"r²SCAN": 2.8, "HSE06": 2.8, "PBEsol": 2.5}, "slopes_of_the_barrier": {"meV_per_%_of_biaxial_strain": {"(0 0 1), (0 1 0), (1 0 0)": {"r²SCAN": -38, "HSE06": -38, "PBEsol": -33}}, "meV_per_%_of_strain_under_uniaxial_stress": {"[1 1 0], [0 1 -1], [1 0 1]": {"r²SCAN": -46, "HSE06": -49, "PBEsol": -43}, "[1 -1 0], [1 0 -1], [0 1 1]": {"r²SCAN": 9, "HSE06": 11, "PBEsol": 11}}}, "classical_rates_with_an_assumed_prefactor_of_1e13_per_s": {"at_400_°C": {"log10_of_hops_per_s": {"r²SCAN": 2.2, "HSE06": 1.4, "PBEsol": 2.3}, "factor_at_1_GPa_of_pressure": {"r²SCAN": 0.74, "HSE06": 0.74, "PBEsol": 0.76}, "range_of_the_methods_in_decades": 0.9}}}, "agreement_of_the_methods": "Each of the defect's volumes and slopes has 3 methods. Of the 8 that aren't close to zero, they agree on every sign, and their range is a median 7% of the largest size.", "series_in_r²SCAN": {"hydrostatic_pressure": {"volume_change_%": [-1.5, 0.0, 1.5], "pressure_GPa": [2.18, 0.0, -2.04], "lowest_form": {"mean_distance_from_Zn_to_its_4_nearest_B_Å": [2.14, 2.151, 2.161]}, "saddle": {"mean_distance_from_Zn_to_its_3_nearest_B_Å": [2.188, 2.207, 2.226]}, "barrier_eV": [1.475, 1.437, 1.401]}, "biaxial_strain_on_(0 0 1)_unless_another_is_named": {"strain_%": [-2.0, -1.0, 0.0, 1.0, 2.0], "stress_GPa": [-7.02, -3.38, 0.0, 3.12, 6.01], "volume_change_per_unit_strain": 1.54, "lowest_form": {"mean_distance_from_Zn_to_its_4_nearest_B_Å": [2.13, 2.14, 2.151, 2.161, 2.172]}, "saddle": {"mean_distance_from_Zn_to_its_3_nearest_B_Å": [2.168, 2.187, 2.207, 2.226, 2.246]}, "barrier_eV": [1.508, 1.474, 1.437, 1.398, 1.356]}, "uniaxial_stress_along_[1 1 0]_unless_another_is_named": {"strain_%": [-1.0, 0.0, 1.0], "stress_GPa": [-3.29, 0.0, 3.1], "volume_change_per_unit_strain": 0.76, "lowest_form": {"mean_distance_from_Zn_to_its_4_nearest_B_Å": [2.146, 2.151, 2.156]}, "saddle": {"direction": ["[1 -1 0]", null, "[1 1 0]"], "mean_distance_from_Zn_to_its_3_nearest_B_Å": [2.202, 2.207, 2.22]}, "barrier_eV": [1.426, 1.437, 1.391]}}, "run_times": ["r²SCAN relaxation and search for lower states of the perfect supercell, in the DFT code (256 atoms): 276 s on 16 vCPUs (AMD EPYC).", "r²SCAN relaxation and search for lower states, in the DFT code (257 atoms): 353 s on 16 vCPUs (AMD EPYC 9755).", "r²SCAN relaxations and searches for lower states under strain of the perfect supercell, in the DFT code, 4 runs (256 atoms): 374 to 637 s each on 16 vCPUs (AMD EPYC, Intel Xeon).", "r²SCAN relaxations and searches for lower states under strain, in the DFT code (257 atoms): 2,549 s on 16 vCPUs (Intel Xeon 6975P-C).", "r²SCAN saddle search and search for lower states, in the DFT code (257 atoms): 1,623 s on 16 vCPUs (AMD EPYC 9755).", "r²SCAN saddle searches and searches for lower states under strain, in the DFT code (257 atoms): 3,356 s on 16 vCPUs (AMD EPYC 9755).", "HSE06 relaxation and search for lower states of the perfect supercell, in the DFT code (256 atoms): 41 s on one H200.", "HSE06 relaxation and search for lower states, in the DFT code (257 atoms): 84 s on one H100.", "HSE06 saddle search and search for lower states, in the DFT code (257 atoms): 63 s on one H100.", "PBEsol relaxation and search for lower states of the perfect supercell, in the DFT code (256 atoms): 328 s on 16 vCPUs (AMD EPYC 9755).", "PBEsol relaxation and search for lower states, in the DFT code (257 atoms): 270 s on 16 vCPUs (AMD EPYC 9755).", "PBEsol saddle search and search for lower states, in the DFT code (257 atoms): 326 s on 16 vCPUs (AMD EPYC 9755)."]}